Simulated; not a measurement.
{"material": "amorphous SiO₂/largely crystalline HfO₂ with an oxide layer of 75% Ca and 25% Sc", "family": "dipole layers between amorphous silica and largely crystalline hafnia", "design": {"dopant": "Ca", "codopant": "Sc", "share": 25}, "added_cations_1e14_per_cm2": {"Ca": 5.44, "Sc": 1.81}, "method": "Learned potentials made this structure. NEP89 quenched the two films, and PET-MAD relaxed them, and then, with every mass set to 25 u, melted the middle of the stack at 5000 K, held it at 3200 K for 4.5 ps, cooled it to 1400 K in 9 ps and then to 100 K, and relaxed it. r²SCAN at 500 eV (PAW, Γ point, dipole correction) then relaxed it for up to 12 steps, towards 0.12 eV/Å. Atoms tagged 0 stayed where the potentials put them, and those tagged 2 moved as one body. The undoped stacks' and crystalline oxides' values were calculated beforehand in the DFT code, with the same PAW files. A threshold shift is the vacuum step of a blank, which is the same stack with a layer of HfO₂, less this stack's.", "check_against_measurements": "This method missed its check: for six elements, differences between mean shifts were 0.32 V off, where 0.25 was allowed and predicting no change gives 0.44. That supports a large change's direction, and not its size. The other quantities are unchecked. No measured shift was compared for Ca. Measured with Sc alone, in other stacks: −0.05 V for a whole film of its oxide, with fixed charge taken out (Adachi et al., ECS Transactions 11(4), 157, 2007).", "limits": "There is no silicon channel, gate metal or fixed charge, and the layer was put at the interface by hand. The potentials have no explicit long-range electrostatics. PET-MAD's energies favour large dipoles more than r²SCAN's do, so it probably exaggerates differences between layers. The slab's free faces can set its gap. The melt's height is fixed by an assumed volume for each oxide, which the added thickness mostly repeats.", "note": "This is one small glass. Its step scatters from glass to glass by 0.6 to 1.2 V, depending on the layer, so only the mean of many is a prediction. A state's shares are as the DFT code divides it among the atoms, and another division would give other shares.", "zero_of_the_shifts": "The blank only adds HfO₂ to HfO₂, which should shift nothing, yet its vacuum step lies 0.26 ± 0.05 V from that of the stack with no layer, for an unknown cause. So the zero of these shifts is unsure by about that much, and those from the blank were mostly more negative than the measured ones.", "threshold_shift_of_all_cells_V": {"mean": -0.64, "standard_error": 0.078, "cells": 128, "mean_from_the_stack_with_no_layer": -0.376}, "r2SCAN": {"vacuum_step_hafnia_less_silica_eV": -1.244, "slab_gap_eV": 3.78, "highest_filled_state_shares": {"O": 0.94, "Si": 0.04, "Hf": 0.0, "Ca": 0.01, "Sc": 0.0}, "lowest_empty_state_shares": {"O": 0.4, "Si": 0.0, "Hf": 0.6, "Ca": 0.0, "Sc": 0.0}, "threshold_shift_V": -0.68, "largest_force_left_eV_per_angstrom": 0.097, "dopants": {"Ca": {"effective_coordination_number": 4.54, "oxygen_bond_angstrom": 2.357, "share_of_its_oxygens_on_Si": 0.65, "share_of_its_oxygens_on_Hf": 0.43}, "Sc": {"effective_coordination_number": 5.06, "oxygen_bond_angstrom": 2.08, "share_of_its_oxygens_on_Si": 0.4, "share_of_its_oxygens_on_Hf": 0.5}}, "Si_O_Si_bridges": 41, "oxygens_on_one_Si": 14, "O_O_bonds": 0}, "structure_from_the_learned_potentials": {"cell_angstrom": [10.5, 10.5, 29.0], "elements": "O O O O O Si O Si O O O O Si O Si O Si O Si O O O O Si O Si Si Si O Si O O O Si O Si Si O Si Si O O Si O O Si O Si O O O O O O O Si Si O O O O Si O O O O O O Si O O Si O O O O Hf O Hf Hf Hf Hf O O O O O O O Hf O O O O O O Hf O Hf Hf O O O O O O Hf O O O O Hf O Hf O O O Hf O Hf O O O O Hf O O O O O Hf Hf Hf O O Hf Hf O O Hf O Hf Hf Hf Ca Ca O Sc O O Ca O Ca Sc Ca O O Ca O O O", "tags": "11101000101010011001111111101001000111111101001000110011101000000100001011211122222121222121112122121111212211212121222222112212221211111211211211111111111111111", "positions_angstrom": [[4.064, 2.015, 10.408], [2.199, 8.001, 10.257], [6.06, 5.464, 11.813], [7.817, 4.798, 8.198], [1.656, 5.425, 10.189], [1.522, 1.25, 6.448], [5.402, 3.393, 7.941], [4.64, 0.647, 6.579], [6.115, 10.242, 13.231], [2.52, 8.545, 5.627], [4.358, 4.699, 9.927], [1.077, 5.396, 6.928], [4.429, 0.611, 9.669], [9.558, 6.74, 8.159], [8.636, 4.002, 7.042], [9.478, 1.101, 9.655], [2.837, 9.012, 15.72], [3.071, 0.876, 6.333], [10.462, 2.067, 8.801], [4.499, 9.273, 15.949], [2.792, 9.531, 14.176], [7.642, 6.678, 10.056], [3.739, 3.986, 12.252], [0.758, 5.403, 13.298], [8.771, 1.958, 12.189], [2.185, 6.628, 11.115], [6.436, 9.708, 11.746], [1.106, 8.886, 6.345], [0.554, 4.181, 12.203], [4.436, 5.568, 5.946], [0.708, 10.421, 5.885], [0.762, 2.95, 9.918], [4.964, 9.688, 5.945], [10.241, 6.297, 6.74], [1.336, 2.779, 5.842], [5.866, 8.583, 16.644], [4.549, 5.151, 11.438], [7.927, 10.111, 11.238], [3.739, 2.324, 12.001], [9.154, 0.688, 11.257], [3.684, 6.493, 11.663], [9.572, 4.976, 10.132], [2.011, 4.146, 6.474], [10.475, 0.077, 11.977], [1.316, 8.785, 7.971], [4.153, 4.334, 8.426], [2.391, 1.575, 12.416], [5.995, 3.208, 6.417], [0.04, 7.7, 5.962], [4.352, 5.691, 7.567], [1.256, 6.725, 12.442], [1.703, 4.776, 14.491], [7.597, 3.036, 6.311], [9.241, 5.176, 6.073], [3.044, 10.203, 9.59], [0.472, 4.365, 10.58], [7.05, 6.808, 11.591], [9.753, 3.099, 7.783], [6.11, 8.135, 11.529], [5.626, 4.54, 5.552], [3.855, 8.33, 7.866], [4.02, 8.399, 6.236], [4.667, 7.1, 5.5], [5.421, 1.825, 5.813], [1.115, 1.322, 7.992], [5.409, 10.376, 10.664], [2.792, 3.655, 7.827], [5.012, 0.698, 8.163], [2.661, 8.774, 8.889], [3.067, 4.83, 5.432], [8.035, 6.893, 12.792], [8.626, 5.834, 9.128], [7.791, 0.843, 17.73], [7.162, 3.323, 17.82], [2.274, 2.001, 23.566], [0.627, 5.589, 17.929], [4.105, 10.005, 19.352], [8.816, 8.837, 18.452], [7.524, 8.398, 23.139], [2.273, 5.812, 22.044], [0.524, 8.399, 23.142], [0.524, 3.148, 23.141], [7.524, 6.925, 21.751], [3.54, 8.211, 18.967], [0.523, 9.65, 21.557], [1.98, 9.988, 16.699], [0.525, 1.677, 21.752], [5.775, 7.253, 23.565], [0.524, 4.4, 21.559], [7.746, 4.398, 19.423], [9.272, 9.692, 23.513], [3.751, 5.526, 17.826], [2.256, 5.56, 19.921], [5.604, 7.022, 16.734], [9.273, 2.001, 23.565], [9.275, 0.385, 20.023], [4.025, 8.398, 23.143], [7.523, 1.675, 21.751], [7.534, 10.149, 19.27], [5.773, 5.812, 22.043], [9.67, 6.936, 16.332], [3.932, 0.875, 17.946], [5.765, 5.007, 19.773], [0.132, 0.765, 17.772], [2.274, 7.251, 23.568], [0.699, 8.032, 18.836], [5.773, 0.562, 22.041], [9.274, 7.251, 23.567], [0.693, 3.174, 16.952], [2.885, 1.821, 15.445], [4.022, 4.398, 21.56], [0.413, 9.961, 19.298], [7.523, 9.649, 21.556], [2.374, 6.96, 18.115], [4.022, 9.648, 21.558], [7.669, 5.878, 18.045], [2.271, 9.693, 23.516], [2.273, 0.563, 22.042], [0.524, 6.926, 21.752], [9.274, 0.563, 22.04], [5.774, 2.002, 23.566], [5.773, 4.444, 23.518], [2.202, 0.191, 19.867], [9.41, 3.157, 19.133], [7.524, 3.147, 23.142], [4.024, 1.676, 21.753], [8.962, 4.092, 16.017], [4.023, 6.924, 21.755], [7.522, 4.399, 21.558], [2.271, 4.443, 23.518], [0.634, 4.134, 19.383], [9.274, 5.812, 22.043], [9.427, 6.959, 18.262], [5.921, 9.308, 18.149], [5.862, 4.673, 15.34], [2.12, 1.505, 17.2], [3.838, 4.239, 19.388], [9.273, 4.441, 23.515], [5.805, 0.565, 19.951], [9.182, 2.359, 17.063], [5.774, 9.693, 23.515], [5.791, 5.097, 17.196], [0.136, 5.039, 15.963], [4.024, 3.147, 23.143], [1.982, 9.854, 12.05], [3.907, 3.708, 14.734], [4.675, 3.338, 17.79], [5.805, 1.706, 17.47], [9.205, 1.377, 15.283], [7.205, 8.796, 15.798], [9.111, 9.76, 16.17], [9.384, 5.649, 19.94], [0.258, 1.942, 13.383], [4.516, 0.451, 14.442], [7.799, 6.436, 14.869], [9.937, 5.668, 14.12], [4.871, 2.014, 13.115], [7.244, 1.831, 13.854], [5.78, 1.444, 15.576], [2.406, 7.513, 16.171], [2.226, 2.96, 19.15]]}, "structure_after_r2SCAN": {"cell_angstrom": [10.5, 10.5, 29.0], "elements": "O O O O O Si O Si O O O O Si O Si O Si O Si O O O O Si O Si Si Si O Si O O O Si O Si Si O Si Si O O Si O O Si O Si O O O O O O O Si Si O O O O Si O O O O O O Si O O Si O O O O Hf O Hf Hf Hf Hf O O O O O O O Hf O O O O O O Hf O Hf Hf O O O O O O Hf O O O O Hf O Hf O O O Hf O Hf O O O O Hf O O O O O Hf Hf Hf O O Hf Hf O O Hf O Hf Hf Hf Ca Ca O Sc O O Ca O Ca Sc Ca O O Ca O O O", "tags": "11101000101010011001111111101001000111111101001000110011101000000100001011211122222121222121112122121111212211212121222222112212221211111211211211111111111111111", "positions_angstrom": [[4.177, 1.984, 10.438], [2.214, 7.989, 10.245], [6.098, 5.453, 11.815], [7.817, 4.798, 8.198], [1.686, 5.424, 10.122], [1.522, 1.25, 6.448], [5.402, 3.393, 7.941], [4.64, 0.647, 6.579], [6.257, 10.28, 13.17], [2.52, 8.545, 5.627], [4.388, 4.687, 9.922], [1.077, 5.396, 6.928], [4.492, 0.58, 9.68], [9.558, 6.74, 8.159], [8.636, 4.002, 7.042], [9.482, 1.077, 9.611], [3.162, 8.915, 15.667], [3.071, 0.876, 6.333], [10.462, 2.067, 8.801], [4.824, 9.179, 15.844], [3.031, 9.46, 14.14], [7.631, 6.676, 10.037], [3.808, 3.97, 12.248], [0.889, 5.342, 13.25], [8.899, 1.878, 12.152], [2.219, 6.606, 11.073], [6.548, 9.681, 11.714], [1.106, 8.886, 6.345], [0.669, 4.143, 12.144], [4.436, 5.568, 5.946], [0.708, 10.421, 5.885], [0.774, 2.943, 9.9], [4.964, 9.688, 5.945], [10.241, 6.297, 6.74], [1.336, 2.779, 5.842], [6.207, 8.519, 16.52], [4.591, 5.144, 11.429], [8.055, 10.014, 11.2], [3.877, 2.31, 12.029], [9.26, 0.617, 11.205], [3.717, 6.483, 11.626], [9.591, 4.982, 10.13], [2.011, 4.146, 6.474], [10.631, 0.035, 11.848], [1.316, 8.785, 7.971], [4.153, 4.334, 8.426], [2.569, 1.508, 12.468], [5.995, 3.208, 6.417], [0.04, 7.7, 5.962], [4.352, 5.691, 7.567], [1.296, 6.692, 12.401], [1.912, 4.762, 14.393], [7.597, 3.036, 6.311], [9.241, 5.176, 6.073], [3.094, 10.179, 9.624], [0.504, 4.37, 10.538], [7.106, 6.778, 11.594], [9.753, 3.099, 7.783], [6.174, 8.11, 11.593], [5.626, 4.54, 5.552], [3.855, 8.33, 7.866], [4.02, 8.399, 6.236], [4.667, 7.1, 5.5], [5.421, 1.825, 5.813], [1.115, 1.322, 7.992], [5.525, 10.323, 10.607], [2.792, 3.655, 7.827], [5.012, 0.698, 8.163], [2.661, 8.774, 8.889], [3.067, 4.83, 5.432], [8.168, 6.814, 12.727], [8.626, 5.834, 9.128], [8.151, 0.736, 17.653], [7.492, 3.203, 17.813], [2.65, 1.89, 23.48], [0.977, 5.492, 17.849], [4.464, 9.899, 19.267], [9.174, 8.736, 18.368], [7.9, 8.288, 23.054], [2.648, 5.702, 21.958], [0.899, 8.289, 23.056], [0.9, 3.037, 23.056], [7.9, 6.815, 21.666], [3.92, 8.098, 18.876], [0.899, 9.539, 21.471], [2.359, 9.894, 16.688], [0.9, 1.566, 21.666], [6.15, 7.143, 23.48], [0.9, 4.289, 21.473], [8.111, 4.306, 19.347], [9.647, 9.582, 23.427], [4.145, 5.465, 17.74], [2.628, 5.464, 19.83], [6.021, 6.937, 16.572], [9.648, 1.89, 23.479], [9.636, 0.273, 19.938], [4.4, 8.288, 23.057], [7.898, 1.565, 21.665], [7.9, 10.039, 19.186], [6.148, 5.701, 21.958], [10.01, 6.869, 16.264], [4.288, 0.791, 17.889], [6.128, 4.91, 19.699], [0.481, 0.678, 17.699], [2.649, 7.141, 23.482], [1.059, 7.934, 18.769], [6.148, 0.452, 21.955], [9.649, 7.141, 23.481], [1.03, 3.08, 16.826], [3.219, 1.767, 15.421], [4.397, 4.287, 21.474], [0.777, 9.859, 19.221], [7.899, 9.538, 21.47], [2.725, 6.862, 18.047], [4.397, 9.538, 21.472], [8.023, 5.794, 17.987], [2.647, 9.583, 23.43], [2.648, 0.452, 21.956], [0.899, 6.816, 21.667], [9.649, 0.453, 21.954], [6.149, 1.892, 23.48], [6.148, 4.333, 23.432], [2.564, 0.092, 19.782], [9.785, 3.07, 19.062], [7.899, 3.037, 23.056], [4.399, 1.565, 21.667], [9.238, 4.011, 16.055], [4.399, 6.814, 21.67], [7.897, 4.288, 21.473], [2.646, 4.332, 23.433], [0.991, 4.051, 19.319], [9.649, 5.702, 21.957], [9.789, 6.868, 18.19], [6.27, 9.227, 18.033], [6.212, 4.544, 15.277], [2.457, 1.434, 17.168], [4.209, 4.155, 19.29], [9.648, 4.331, 23.429], [6.17, 0.455, 19.862], [9.525, 2.256, 17.01], [6.15, 9.583, 23.429], [6.165, 5.013, 17.115], [0.408, 4.939, 15.91], [4.399, 3.037, 23.057], [2.144, 9.806, 12.053], [4.166, 3.706, 14.74], [5.014, 3.261, 17.693], [6.142, 1.599, 17.432], [9.52, 1.309, 15.21], [7.537, 8.768, 15.668], [9.445, 9.689, 16.11], [9.763, 5.552, 19.864], [0.392, 1.905, 13.289], [4.704, 0.451, 14.423], [8.038, 6.423, 14.831], [10.07, 5.508, 14.093], [5.047, 2.065, 13.119], [7.442, 1.831, 13.86], [6.061, 1.338, 15.548], [2.758, 7.408, 16.103], [2.578, 2.88, 19.032]]}, "run_times": ["melt and quench of 2 cells with the learned potential PET-MAD, 64 runs (161 atoms): 2,062 to 7,058 s each on 4 vCPUs (AMD EPYC, Intel Xeon).", "r²SCAN relaxation, 128 runs (161 atoms): 92 to 856 s each on 16 vCPUs (AMD EPYC, Intel Xeon).", "HSE06 single point, 4 runs (161 atoms): 427 to 442 s each on 16 vCPUs (AMD EPYC)."]}